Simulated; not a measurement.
{"series": "the step X–F → bare X + F in a nearby bond (X is the site's own atom), at the dangling bonds in a stack of HfO₂/SiO₂ on Si₀.₇₅Ge₀.₂₅(001)", "what_changes": "the site", "about": "These values are gathered from the members' own records, and the series may have further members that aren't given here. A pair of members is compared in the methods that have both. The methods disagree on it if two put it in opposite orders, each by more than any stated margin, and it's otherwise too close to tell if one is within that margin. Signs are counted likewise. A percentage is null where the mean size is within the margin. Agreement between methods doesn't show that they're right.", "quantities": [{"quantity": "the barrier from the start, in eV", "methods_and_checks": ["Plane-wave PAW DFT, with waves that fade out about a cutoff of 510 eV and end at 561, the one k-point (¼, ¼, ¼) and 0.01 eV of Gaussian smearing. A learned potential proposed each route, and r²SCAN and HSE06 each relaxed its ends and its elastic band, unless a member's note says otherwise. The other hybrids are single points on HSE06's path, and the other functionals on r²SCAN's. Each member has its own lowest route, so the partner atoms can differ, as well as what the series changes. A route has a start and an end. Each is this route's own local minimum, with the reactants or the products side by side, and their lowest form can lie well under it. A site alone was relaxed once from the clean stack's structure, with no search for lower forms. Against 10 measured activation energies of H₂'s reaction with dangling bonds and of the H's loss, with zero-point terms, HSE06 was 0.35 eV off on average (16% of their size). That missed our marks, but beat predicting no change between like cases. The others' mean misses were: HISS 0.36 eV (17%), r²SCAN 0.39 eV (18%). At the Si and Ge of a channel, its barriers counted from H₂ in the gas were on average 0.33 eV too low (21%), and its energies to free an H atom 0.48 eV too high (18%). Some of the measured barriers count from H₂ dissolved in the oxide, which could move that first error by 0.1 eV (6%) either way. Those are all in Si, SiGe, SiC or SiO₂, and no other material's, passivant's or step's energy was checked."], "members": [{"member": "a dangling bond on Si, backed by one Ge, one O and one Si, at H102, 0.6 Å into the Si₀.₇₅Ge₀.₂₅ from interface 1, the upper (001) face of Si₀.₇₅Ge₀.₂₅ under SiO₂", "note": "In HSE06 the path passes a well of at least 0.84 eV, so it is more than one step, and only one of its tops was climbed. In r²SCAN F290 ends on Si96 alone, and not midway in a bond. In r²SCAN the top still has the end's bonds unstretched. They change between other images, where a top of their own wasn't climbed, and could be higher. In r²SCAN the path passes a well of at least 0.80 eV, so it is more than one step, and only one of its tops was climbed. The two paths differ in whether Si88–F290 changes, so some of the functionals' spread may come from that.", "HSE06": 3.02, "HISS": 3.19, "r²SCAN": 2.88, "RPBE": 2.87}, {"member": "a dangling bond on Si, backed by two Ge and one O, at H114, 0.4 Å into the Si₀.₇₅Ge₀.₂₅ from interface 4, the lower (001) face of Si₀.₇₅Ge₀.₂₅ under SiO₂", "note": "In HSE06 and r²SCAN F290 ends on Si1 alone, and not midway in a bond.", "HSE06": 2.58, "HISS": 2.79, "r²SCAN": 2.49, "RPBE": 2.35}, {"member": "a dangling bond on Si, backed by two Ge and one Si, at H116, 0.6 Å into the Si₀.₇₅Ge₀.₂₅ from interface 4, the lower (001) face of Si₀.₇₅Ge₀.₂₅ under SiO₂", "note": "In HSE06 the path passes a well of at least 0.37 eV, so it is more than one step, and only one of its tops was climbed. In r²SCAN the path passes a well of at least 0.40 eV, so it is more than one step, and only one of its tops was climbed.", "HSE06": 2.46, "HISS": 2.72, "r²SCAN": 2.38, "RPBE": 2.1}], "agreement": {"margin": 0.05, "all methods": {"on_each_member's_sign": {"agree": 3, "disagree": 0}, "on_each_pair's_order": {"agree": 3, "disagree": 0}}, "HISS against HSE06": {"on_each_member's_sign": {"agree": 3, "disagree": 0}, "on_each_pair's_order": {"agree": 3, "disagree": 0}, "mean_difference": 0.213, "mean_absolute_difference_as_percent_of_the_mean_size": 7.9, "mean_absolute_difference_in_changes_between_members_as_percent_of_their_mean_size": 16.1}, "r²SCAN against HSE06": {"on_each_member's_sign": {"agree": 3, "disagree": 0}, "on_each_pair's_order": {"agree": 3, "disagree": 0}, "mean_difference": -0.103, "mean_absolute_difference_as_percent_of_the_mean_size": 3.8, "mean_absolute_difference_in_changes_between_members_as_percent_of_their_mean_size": 10.7}, "RPBE against HSE06": {"on_each_member's_sign": {"agree": 3, "disagree": 0}, "on_each_pair's_order": {"agree": 3, "disagree": 0}, "mean_difference": -0.247, "mean_absolute_difference_as_percent_of_the_mean_size": 9.2, "mean_absolute_difference_in_changes_between_members_as_percent_of_their_mean_size": 37.5}}}, {"quantity": "the reverse barrier, in eV", "methods_and_checks": ["Plane-wave PAW DFT, with waves that fade out about a cutoff of 510 eV and end at 561, the one k-point (¼, ¼, ¼) and 0.01 eV of Gaussian smearing. A learned potential proposed each route, and r²SCAN and HSE06 each relaxed its ends and its elastic band, unless a member's note says otherwise. The other hybrids are single points on HSE06's path, and the other functionals on r²SCAN's. Each member has its own lowest route, so the partner atoms can differ, as well as what the series changes. A route has a start and an end. Each is this route's own local minimum, with the reactants or the products side by side, and their lowest form can lie well under it. A site alone was relaxed once from the clean stack's structure, with no search for lower forms. Against 10 measured activation energies of H₂'s reaction with dangling bonds and of the H's loss, with zero-point terms, HSE06 was 0.35 eV off on average (16% of their size). That missed our marks, but beat predicting no change between like cases. The others' mean misses were: HISS 0.36 eV (17%), r²SCAN 0.39 eV (18%). At the Si and Ge of a channel, its barriers counted from H₂ in the gas were on average 0.33 eV too low (21%), and its energies to free an H atom 0.48 eV too high (18%). Some of the measured barriers count from H₂ dissolved in the oxide, which could move that first error by 0.1 eV (6%) either way. Those are all in Si, SiGe, SiC or SiO₂, and no other material's, passivant's or step's energy was checked."], "members": [{"member": "a dangling bond on Si, backed by one Ge, one O and one Si, at H102, 0.6 Å into the Si₀.₇₅Ge₀.₂₅ from interface 1, the upper (001) face of Si₀.₇₅Ge₀.₂₅ under SiO₂", "note": "In HSE06 the path passes a well of at least 0.84 eV, so it is more than one step, and only one of its tops was climbed. In r²SCAN F290 ends on Si96 alone, and not midway in a bond. In r²SCAN the top still has the end's bonds unstretched. They change between other images, where a top of their own wasn't climbed, and could be higher. In r²SCAN the path passes a well of at least 0.80 eV, so it is more than one step, and only one of its tops was climbed. The two paths differ in whether Si88–F290 changes, so some of the functionals' spread may come from that.", "HSE06": 0.71, "HISS": 0.71, "r²SCAN": 0.6, "RPBE": 0.65}, {"member": "a dangling bond on Si, backed by two Ge and one O, at H114, 0.4 Å into the Si₀.₇₅Ge₀.₂₅ from interface 4, the lower (001) face of Si₀.₇₅Ge₀.₂₅ under SiO₂", "note": "In HSE06 and r²SCAN F290 ends on Si1 alone, and not midway in a bond.", "HSE06": 0.67, "HISS": 0.74, "r²SCAN": 0.68, "RPBE": 0.39}, {"member": "a dangling bond on Si, backed by two Ge and one Si, at H116, 0.6 Å into the Si₀.₇₅Ge₀.₂₅ from interface 4, the lower (001) face of Si₀.₇₅Ge₀.₂₅ under SiO₂", "note": "In HSE06 the path passes a well of at least 0.37 eV, so it is more than one step, and only one of its tops was climbed. In r²SCAN the path passes a well of at least 0.40 eV, so it is more than one step, and only one of its tops was climbed.", "HSE06": 0.69, "HISS": 0.71, "r²SCAN": 0.65, "RPBE": 0.53}], "agreement": {"margin": 0.05, "all methods": {"on_each_member's_sign": {"agree": 3, "disagree": 0}, "on_each_pair's_order": {"agree": 0, "disagree": 1, "too_close_to_tell": 2}}, "HISS against HSE06": {"on_each_member's_sign": {"agree": 3, "disagree": 0}, "on_each_pair's_order": {"agree": 0, "disagree": 0, "too_close_to_tell": 3}, "mean_difference": 0.03, "mean_absolute_difference_as_percent_of_the_mean_size": 4.3, "mean_absolute_difference_in_changes_between_members_as_percent_of_their_mean_size": null}, "r²SCAN against HSE06": {"on_each_member's_sign": {"agree": 3, "disagree": 0}, "on_each_pair's_order": {"agree": 0, "disagree": 0, "too_close_to_tell": 3}, "mean_difference": -0.0467, "mean_absolute_difference_as_percent_of_the_mean_size": 7.7, "mean_absolute_difference_in_changes_between_members_as_percent_of_their_mean_size": null}, "RPBE against HSE06": {"on_each_member's_sign": {"agree": 3, "disagree": 0}, "on_each_pair's_order": {"agree": 0, "disagree": 0, "too_close_to_tell": 3}, "mean_difference": -0.167, "mean_absolute_difference_as_percent_of_the_mean_size": 24.2, "mean_absolute_difference_in_changes_between_members_as_percent_of_their_mean_size": null}}}, {"quantity": "the reaction energy, in eV", "methods_and_checks": ["Plane-wave PAW DFT, with waves that fade out about a cutoff of 510 eV and end at 561, the one k-point (¼, ¼, ¼) and 0.01 eV of Gaussian smearing. A learned potential proposed each route, and r²SCAN and HSE06 each relaxed its ends and its elastic band, unless a member's note says otherwise. The other hybrids are single points on HSE06's path, and the other functionals on r²SCAN's. Each member has its own lowest route, so the partner atoms can differ, as well as what the series changes. A route has a start and an end. Each is this route's own local minimum, with the reactants or the products side by side, and their lowest form can lie well under it. A site alone was relaxed once from the clean stack's structure, with no search for lower forms. Against 10 measured activation energies of H₂'s reaction with dangling bonds and of the H's loss, with zero-point terms, HSE06 was 0.35 eV off on average (16% of their size). That missed our marks, but beat predicting no change between like cases. The others' mean misses were: HISS 0.36 eV (17%), r²SCAN 0.39 eV (18%). At the Si and Ge of a channel, its barriers counted from H₂ in the gas were on average 0.33 eV too low (21%), and its energies to free an H atom 0.48 eV too high (18%). Some of the measured barriers count from H₂ dissolved in the oxide, which could move that first error by 0.1 eV (6%) either way. Those are all in Si, SiGe, SiC or SiO₂, and no other material's, passivant's or step's energy was checked."], "members": [{"member": "a dangling bond on Si, backed by one Ge, one O and one Si, at H102, 0.6 Å into the Si₀.₇₅Ge₀.₂₅ from interface 1, the upper (001) face of Si₀.₇₅Ge₀.₂₅ under SiO₂", "note": "In HSE06 the path passes a well of at least 0.84 eV, so it is more than one step, and only one of its tops was climbed. In r²SCAN F290 ends on Si96 alone, and not midway in a bond. In r²SCAN the top still has the end's bonds unstretched. They change between other images, where a top of their own wasn't climbed, and could be higher. In r²SCAN the path passes a well of at least 0.80 eV, so it is more than one step, and only one of its tops was climbed. The two paths differ in whether Si88–F290 changes, so some of the functionals' spread may come from that.", "HSE06": 2.31, "HISS": 2.48, "r²SCAN": 2.29, "RPBE": 2.22}, {"member": "a dangling bond on Si, backed by two Ge and one O, at H114, 0.4 Å into the Si₀.₇₅Ge₀.₂₅ from interface 4, the lower (001) face of Si₀.₇₅Ge₀.₂₅ under SiO₂", "note": "In HSE06 and r²SCAN F290 ends on Si1 alone, and not midway in a bond.", "HSE06": 1.9, "HISS": 2.04, "r²SCAN": 1.82, "RPBE": 1.96}, {"member": "a dangling bond on Si, backed by two Ge and one Si, at H116, 0.6 Å into the Si₀.₇₅Ge₀.₂₅ from interface 4, the lower (001) face of Si₀.₇₅Ge₀.₂₅ under SiO₂", "note": "In HSE06 the path passes a well of at least 0.37 eV, so it is more than one step, and only one of its tops was climbed. In r²SCAN the path passes a well of at least 0.40 eV, so it is more than one step, and only one of its tops was climbed.", "HSE06": 1.77, "HISS": 2.02, "r²SCAN": 1.73, "RPBE": 1.57}], "agreement": {"margin": 0.05, "all methods": {"on_each_member's_sign": {"agree": 3, "disagree": 0}, "on_each_pair's_order": {"agree": 2, "disagree": 0, "too_close_to_tell": 1}}, "HISS against HSE06": {"on_each_member's_sign": {"agree": 3, "disagree": 0}, "on_each_pair's_order": {"agree": 2, "disagree": 0, "too_close_to_tell": 1}, "mean_difference": 0.187, "mean_absolute_difference_as_percent_of_the_mean_size": 9.4, "mean_absolute_difference_in_changes_between_members_as_percent_of_their_mean_size": 20.4}, "r²SCAN against HSE06": {"on_each_member's_sign": {"agree": 3, "disagree": 0}, "on_each_pair's_order": {"agree": 3, "disagree": 0}, "mean_difference": -0.0467, "mean_absolute_difference_as_percent_of_the_mean_size": 2.3, "mean_absolute_difference_in_changes_between_members_as_percent_of_their_mean_size": 11.1}, "RPBE against HSE06": {"on_each_member's_sign": {"agree": 3, "disagree": 0}, "on_each_pair's_order": {"agree": 3, "disagree": 0}, "mean_difference": -0.0767, "mean_absolute_difference_as_percent_of_the_mean_size": 5.9, "mean_absolute_difference_in_changes_between_members_as_percent_of_their_mean_size": 48.1}}}, {"quantity": "the top's height over the separated reactants, with the site neutral, any molecule in the gas and any carrier at the band edge of Si₀.₇₅Ge₀.₂₅, in eV", "methods_and_checks": ["Plane-wave PAW DFT, with waves that fade out about a cutoff of 510 eV and end at 561, the one k-point (¼, ¼, ¼) and 0.01 eV of Gaussian smearing. A learned potential proposed each route, and r²SCAN and HSE06 each relaxed its ends and its elastic band, unless a member's note says otherwise. The other hybrids are single points on HSE06's path, and the other functionals on r²SCAN's. Each member has its own lowest route, so the partner atoms can differ, as well as what the series changes. A route has a start and an end. Each is this route's own local minimum, with the reactants or the products side by side, and their lowest form can lie well under it. A site alone was relaxed once from the clean stack's structure, with no search for lower forms. Against 10 measured activation energies of H₂'s reaction with dangling bonds and of the H's loss, with zero-point terms, HSE06 was 0.35 eV off on average (16% of their size). That missed our marks, but beat predicting no change between like cases. The others' mean misses were: HISS 0.36 eV (17%), r²SCAN 0.39 eV (18%). At the Si and Ge of a channel, its barriers counted from H₂ in the gas were on average 0.33 eV too low (21%), and its energies to free an H atom 0.48 eV too high (18%). Some of the measured barriers count from H₂ dissolved in the oxide, which could move that first error by 0.1 eV (6%) either way. Those are all in Si, SiGe, SiC or SiO₂, and no other material's, passivant's or step's energy was checked."], "members": [{"member": "a dangling bond on Si, backed by one Ge, one O and one Si, at H102, 0.6 Å into the Si₀.₇₅Ge₀.₂₅ from interface 1, the upper (001) face of Si₀.₇₅Ge₀.₂₅ under SiO₂", "note": "In HSE06 the path passes a well of at least 0.84 eV, so it is more than one step, and only one of its tops was climbed. In r²SCAN F290 ends on Si96 alone, and not midway in a bond. In r²SCAN the top still has the end's bonds unstretched. They change between other images, where a top of their own wasn't climbed, and could be higher. In r²SCAN the path passes a well of at least 0.80 eV, so it is more than one step, and only one of its tops was climbed. The two paths differ in whether Si88–F290 changes, so some of the functionals' spread may come from that.", "HSE06": 3.02, "HISS": 3.19, "r²SCAN": 2.88, "RPBE": 2.87}, {"member": "a dangling bond on Si, backed by two Ge and one O, at H114, 0.4 Å into the Si₀.₇₅Ge₀.₂₅ from interface 4, the lower (001) face of Si₀.₇₅Ge₀.₂₅ under SiO₂", "note": "In HSE06 and r²SCAN F290 ends on Si1 alone, and not midway in a bond.", "HSE06": 2.58, "HISS": 2.79, "r²SCAN": 2.49, "RPBE": 2.35}, {"member": "a dangling bond on Si, backed by two Ge and one Si, at H116, 0.6 Å into the Si₀.₇₅Ge₀.₂₅ from interface 4, the lower (001) face of Si₀.₇₅Ge₀.₂₅ under SiO₂", "note": "In HSE06 the path passes a well of at least 0.37 eV, so it is more than one step, and only one of its tops was climbed. In r²SCAN the path passes a well of at least 0.40 eV, so it is more than one step, and only one of its tops was climbed.", "HSE06": 2.46, "HISS": 2.72, "r²SCAN": 2.37, "RPBE": 2.1}], "agreement": {"margin": 0.05, "all methods": {"on_each_member's_sign": {"agree": 3, "disagree": 0}, "on_each_pair's_order": {"agree": 3, "disagree": 0}}, "HISS against HSE06": {"on_each_member's_sign": {"agree": 3, "disagree": 0}, "on_each_pair's_order": {"agree": 3, "disagree": 0}, "mean_difference": 0.213, "mean_absolute_difference_as_percent_of_the_mean_size": 7.9, "mean_absolute_difference_in_changes_between_members_as_percent_of_their_mean_size": 16.1}, "r²SCAN against HSE06": {"on_each_member's_sign": {"agree": 3, "disagree": 0}, "on_each_pair's_order": {"agree": 3, "disagree": 0}, "mean_difference": -0.107, "mean_absolute_difference_as_percent_of_the_mean_size": 4.0, "mean_absolute_difference_in_changes_between_members_as_percent_of_their_mean_size": 8.9}, "RPBE against HSE06": {"on_each_member's_sign": {"agree": 3, "disagree": 0}, "on_each_pair's_order": {"agree": 3, "disagree": 0}, "mean_difference": -0.247, "mean_absolute_difference_as_percent_of_the_mean_size": 9.2, "mean_absolute_difference_in_changes_between_members_as_percent_of_their_mean_size": 37.5}}}]}